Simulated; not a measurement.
{"formula": "LaMn2O5", "space_group": "Pbam", "property": "magnetic ground state among collinear orders", "method": {"name": "r²SCAN+U (U = 1.7 eV on Mn)", "program": "dft", "known_error": "On oxides and halides with a U in our tests, it told rightly whether a magnet has a net moment or is an antiferromagnet in 158 of 184, missed measured ordered moments by 0.3 μB on average, and gave an order to 10 of 11 that really have none. Its competing phases and elements may have used one too. Put on one zero, their energies agreed within 0.13 meV per atom in nine of ten, but about one magnetic run in fifty ended in another state."}, "notes": ["The moments are spins alone, and a site's is that within a sphere whose radius is about 0.4 of its atom's shortest bond.", "A label such as Mn1 counts that element's sites, in the structure's order.", "In our tests on oxides, the gap in r²SCAN with a U missed measured ones by 0.5 eV on average, and was about as often too wide as too narrow."], "caution": "Some of these results are doubtful; see the notes after them.", "values": {"magnetic_order": "antiferromagnetic", "kind_of_order_is_decided_in_this_method": true, "net_moment_μB_per_formula_unit": 0.0, "site_moments_μB": {"Mn1": [2.64, -2.64], "Mn2": [3.28, -3.28], "O3": [0.03, -0.03]}, "list_of_orders": [{"order": "the ground state's order (spins opposed in none of the Mn1–Mn1 pairs at 2.77 Å, all of the Mn2–Mn2 pairs at 2.93 Å, none of the Mn1–Mn1 pairs at 2.98 Å, none of the Mn1–Mn2 pairs at 3.43 Å, half at 3.69 Å and half of the Mn1–Mn1 pairs at 5.81 Å)", "energy_meV_per_magnetic_atom": -2.1}, {"order": "parallel spins", "energy_meV_per_magnetic_atom": 0}, {"order": "spins opposed in none of the Mn1–Mn1 pairs at 2.77 Å, none of the Mn2–Mn2 pairs at 2.93 Å, all of the Mn1–Mn1 pairs at 2.98 Å, none of the Mn1–Mn2 pairs at 3.43 Å, none at 3.69 Å and none of the Mn1–Mn1 pairs at 5.81 Å", "energy_meV_per_magnetic_atom": 0.0}, {"order": "spins opposed in all of the Mn1–Mn1 pairs at 2.77 Å, all of the Mn2–Mn2 pairs at 2.93 Å, none of the Mn1–Mn1 pairs at 2.98 Å, half of the Mn1–Mn2 pairs at 3.43 Å, half at 3.69 Å and none of the Mn1–Mn1 pairs at 5.81 Å", "energy_meV_per_magnetic_atom": 1.2}]}, "structure": {"cell": {"a": 7.695, "b": 8.715, "c": 5.744}, "sites": [["La", "4g", 0.1462, 0.3268, 0], ["Mn", "4e", 0, 0, 0.2594], ["Mn", "4h", 0.0886, 0.6485, 0.5], ["O", "4f", 0, 0.5, 0.281], ["O", "4g", 0.1524, 0.0499, 0], ["O", "4h", 0.1507, 0.061, 0.5], ["O", "8i", 0.0942, 0.7946, 0.2524]], "relaxed_in": "r²SCAN+U (U = 1.7 eV on Mn)", "starting_structure": "a calculated one from the Materials Project"}, "ground_state": {"method": "r²SCAN+U", "program": "dft", "energy_above_hull_meV_per_atom": 0}, "notes_on_the_results": {"notes": ["By their coarse meshes of k-points, the list's energies can be several meV off.", "Spins are parallel out to 2.76 Å, and opposed in all of the Mn2–Mn2 pairs at 2.93 Å and in none of the Mn1–Mn1 pairs at 2.98 Å.", "This is the lowest state found from 45 collinear starts. The list's distances and energies, per Mn, are from rougher runs with fewer k-points, on the structure relaxed from parallel spins. With the two compared states relaxed and with the full k-points, this state lies 3.1 meV per Mn below parallel spins. The list leaves out further states, from +0.4 up.", "The electrons with a U may settle in several states, and this is the lowest that a search found in this cell."]}}